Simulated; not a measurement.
{"material": "amorphous Be₀.₉Er₀.₁O₁.₀₅ on Ge", "family": "amorphous insulators on silicon, germanium and other cubic channels", "design": {"channel": "Ge", "host": "Be", "guest": "Er", "share": 0.1, "nitrogen": 0}, "what": "one periodic stack of amorphous Be₀.₉Er₀.₁O₁.₀₅ and Ge(001), with two interfaces", "formula": "Be77Er8Ge88O105", "method": "A stack is periodic, with two abrupt interfaces on Ge(001), and has no native oxide, interlayer, hydrogen or fixed charge. The insulator has just enough extra anions to take the electrons of the faces' cut bonds. The insulator was melted and quenched between the faces by the learned potential PET-MAD, with every mass set to 25 u, under restraints that keep the channel whole, its back bonds free of anions, the anions apart and the film unpolarised. Then r²SCAN relaxed it for up to about eight steps at one k-point, with the channel's inner planes held, and lined up the two sides by the potentials at their atoms. The insulator's edges are medians over 6 cells of the glass alone, which PET-MAD quenched and r²SCAN relaxed. They are from PBE0 with 1/ε∞ of exact exchange, in one snapshot of PET-MAD's zero-point and 300 K vibrations. The channel's edges are HSE06's at r²SCAN's lattice, with the valence edge raised as spin–orbit coupling raises r²SCAN's. The code is our DFT code, but for the channel's lattice and spin–orbit shift and the glass's ε∞, which are VASP's.", "check_against_measurements": {"summary": "This method failed its check, against internal photoemission from one group on 12 channels and photoemission from seven groups on silicon. Between channels, a change in the insulator's conduction edge over the channel's valence edge was 0.68 eV off (root mean square), where 0.5 was allowed and predicting no change gives 0.70. A change of insulator was 0.69 eV off for electrons, against 0.64, and 0.87 for holes, against 0.92. Without silica, both were about twice as far off as predicting no change. Against internal photoemission, the conduction edges of insulators other than silica lay 0.5 eV too low on silicon, on average, and 0.5 eV too high on germanium. Barriers for holes were 0.7 eV too high on average, and Al₂O₃'s and HfO₂'s on silicon 0.9 to 2.3 eV too high. Nine of the alloy channels weren't compared, SiGe among them. The channel's gap, which the barrier for electrons subtracts, is unchecked, as are the density, the permittivity and the bonds.", "properties": {}}, "known_limit": "Where our DFT code holds a lanthanide's 4f shell in the core, it uses pslibrary's PAW files with an added f projector. That projector was set by agreement with VASP, so a repeat in VASP isn't wholly independent.", "caveats": ["The potential feels no long-range field, and it sets where the ions near the interface end up, and so the interface's dipole. Melting eight pairs again in r²SCAN moved their mean barriers by up to 0.7 eV, and the standard errors leave that out.", "A stack has a gap if r²SCAN gives it over 0.3 eV at its one k-point. The others are averaged in, and the mean is unsound if they are the majority.", "The learned potential treated Er as Y. DFT has Er with its 4f shell in the core, so the edges leave out any 4f levels.", "By our own rule, a cell is partly crystallised if its cations' strongest Bragg peak is over half a perfect crystal's. Glassy ones have 0.15 to 0.4 of it, and some lie between.", "The hybrid's gaps of these glasses can miss those of real films by about 2 eV either way. Silica's is 9.9 eV against a measured 8.9 (Afanas'ev and Stesmans, 2000)."], "this_stack": {"electron_barrier_ev": 4.482, "hole_barrier_ev": 2.605, "r2scan_gap_at_one_k_point_ev": 0.121}, "mean_of_all_stacks": {"electron_barrier_ev": 3.833, "hole_barrier_ev": 3.253, "percent_with_a_gap": 90.0}, "partly_crystallised": false, "strongest_bragg_peak_of_the_cations": 0.109, "mean_atom_of_the_channel_faces": {"bonds_to_insulator_anions": 2.062, "bonds_to_insulator_cations": 0.062, "bonds_along_the_face": 0.125, "share_with_under_four_bonds": 0.0}, "largest_force_left_ev_angstrom": 0.128, "quench_ps": 14.4, "structure_from_learned_potential": {"lattice_angstrom": [[11.361, 0.0, 0.0], [0.0, 11.361, 0.0], [0.0, 0.0, 31.045]], "sites_fractional": [["Ge", 0.0373, 0.0313, 0.4511], ["Ge", 0.2185, 0.2759, 0.47], ["Ge", 0.9922, 0.5065, 0.4516], ["Ge", 0.2598, 0.7718, 0.462], ["Ge", 0.4786, 0.9921, 0.4533], ["Ge", 0.7451, 0.2362, 0.4574], ["Ge", 0.5653, 0.5728, 0.4614], ["Ge", 0.7316, 0.7351, 0.4488], ["Ge", 0.1265, 0.3848, 0.4099], ["Ge", 0.3574, 0.1452, 0.4167], ["Ge", 0.1422, 0.8835, 0.4085], ["Ge", 0.3836, 0.6309, 0.4183], ["Ge", 0.6317, 0.39, 0.4178], ["Ge", 0.88, 0.1304, 0.4101], ["Ge", 0.619, 0.8799, 0.4082], ["Ge", 0.8772, 0.6343, 0.4055], ["Ge", 0.0044, 0.2545, 0.3656], ["Ge", 0.2618, 0.0103, 0.3647], ["Ge", 0.0078, 0.7605, 0.3654], ["Ge", 0.2606, 0.5056, 0.3684], ["Ge", 0.5006, 0.2576, 0.371], ["Ge", 0.7534, 0.0025, 0.3661], ["Ge", 0.4966, 0.7497, 0.3656], ["Ge", 0.7526, 0.4994, 0.3656], ["Ge", 0.125, 0.125, 0.3202], ["Ge", 0.375, 0.375, 0.3202], ["Ge", 0.125, 0.625, 0.3202], ["Ge", 0.375, 0.875, 0.3202], ["Ge", 0.625, 0.125, 0.3202], ["Ge", 0.875, 0.375, 0.3202], ["Ge", 0.625, 0.625, 0.3202], ["Ge", 0.875, 0.875, 0.3202], ["Ge", 0.0, 0.0, 0.2745], ["Ge", 0.25, 0.25, 0.2745], ["Ge", 0.0, 0.5, 0.2745], ["Ge", 0.25, 0.75, 0.2745], ["Ge", 0.5, 0.0, 0.2745], ["Ge", 0.75, 0.25, 0.2745], ["Ge", 0.5, 0.5, 0.2745], ["Ge", 0.75, 0.75, 0.2745], ["Ge", 0.125, 0.375, 0.2287], ["Ge", 0.375, 0.125, 0.2287], ["Ge", 0.125, 0.875, 0.2287], ["Ge", 0.375, 0.625, 0.2287], ["Ge", 0.625, 0.375, 0.2287], ["Ge", 0.875, 0.125, 0.2287], ["Ge", 0.625, 0.875, 0.2287], ["Ge", 0.875, 0.625, 0.2287], ["Ge", 0.0, 0.25, 0.183], ["Ge", 0.25, 0.0, 0.183], ["Ge", 0.0, 0.75, 0.183], ["Ge", 0.25, 0.5, 0.183], ["Ge", 0.5, 0.25, 0.183], ["Ge", 0.75, 0.0, 0.183], ["Ge", 0.5, 0.75, 0.183], ["Ge", 0.75, 0.5, 0.183], ["Ge", 0.125, 0.125, 0.1372], ["Ge", 0.375, 0.375, 0.1372], ["Ge", 0.125, 0.625, 0.1372], ["Ge", 0.375, 0.875, 0.1372], ["Ge", 0.625, 0.125, 0.1372], ["Ge", 0.875, 0.375, 0.1372], ["Ge", 0.625, 0.625, 0.1372], ["Ge", 0.875, 0.875, 0.1372], ["Ge", 0.0089, 0.9928, 0.0875], ["Ge", 0.2575, 0.2386, 0.0903], ["Ge", 0.0082, 0.4927, 0.0892], ["Ge", 0.2488, 0.7486, 0.0916], ["Ge", 0.5025, 0.9962, 0.0903], ["Ge", 0.7607, 0.2382, 0.0918], ["Ge", 0.507, 0.4961, 0.0925], ["Ge", 0.7548, 0.7402, 0.0913], ["Ge", 0.1385, 0.3608, 0.0444], ["Ge", 0.3807, 0.1168, 0.0412], ["Ge", 0.1336, 0.8631, 0.0388], ["Ge", 0.3792, 0.6232, 0.0511], ["Ge", 0.6345, 0.3661, 0.0506], ["Ge", 0.8808, 0.1129, 0.0414], ["Ge", 0.6264, 0.8616, 0.0478], ["Ge", 0.8761, 0.6137, 0.0439], ["Ge", 0.9989, 0.254, 0.9976], ["Ge", 0.2886, 0.9649, 0.9923], ["Ge", 0.9825, 0.7485, 0.9968], ["Ge", 0.2689, 0.4947, 0.0043], ["Ge", 0.5317, 0.2344, 0.0024], ["Ge", 0.7436, 0.9816, 0.0], ["Ge", 0.4878, 0.7491, 0.0015], ["Ge", 0.7712, 0.4593, 0.0009], ["Be", 0.4552, 0.913, 0.9166], ["O", 0.2465, 0.0191, 0.9413], ["O", 0.1476, 0.279, 0.8681], ["O", 0.6468, 0.3645, 0.8816], ["O", 0.4553, 0.564, 0.5989], ["Be", 0.067, 0.7203, 0.7502], ["Be", 0.7524, 0.9123, 0.5489], ["O", 0.007, 0.9785, 0.6191], ["O", 0.2643, 0.2235, 0.7531], ["O", 0.6336, 0.4595, 0.7418], ["Be", 0.0977, 0.1973, 0.8294], ["O", 0.4666, 0.5786, 0.6773], ["O", 0.7491, 0.4708, 0.5384], ["O", 0.5191, 0.3883, 0.8104], ["O", 0.8241, 0.8128, 0.4831], ["Be", 0.2067, 0.2833, 0.5681], ["O", 0.8047, 0.2472, 0.5096], ["O", 0.6764, 0.9429, 0.9498], ["Be", 0.847, 0.3792, 0.5182], ["O", 0.6947, 0.7967, 0.5607], ["O", 0.9945, 0.6695, 0.9461], ["Be", 0.0942, 0.5727, 0.9464], ["O", 0.5739, 0.17, 0.8425], ["Be", 0.058, 0.6695, 0.8358], ["Be", 0.2042, 0.7105, 0.635], ["O", 0.7873, 0.8442, 0.6757], ["Er", 0.8, 0.63, 0.7527], ["O", 0.4711, 0.9985, 0.8132], ["Be", 0.4152, 0.3119, 0.6117], ["Be", 0.2776, 0.3618, 0.7613], ["O", 0.1735, 0.4771, 0.7477], ["O", 0.6767, 0.6523, 0.7012], ["O", 0.0352, 0.2262, 0.9433], ["Be", 0.7136, 0.1707, 0.7236], ["Be", 0.1992, 0.5163, 0.7988], ["O", 0.8334, 0.4986, 0.8049], ["O", 0.4075, 0.3431, 0.8772], ["Er", 0.4104, 0.0952, 0.7416], ["O", 0.3916, 0.4091, 0.7348], ["Be", 0.4215, 0.8952, 0.5275], ["Be", 0.441, 0.3013, 0.5292], ["Er", 0.0907, 0.1447, 0.6372], ["O", 0.7034, 0.2007, 0.674], ["O", 0.9888, 0.622, 0.7333], ["Be", 0.611, 0.3853, 0.928], ["Be", 0.1493, 0.2503, 0.9188], ["Be", 0.2091, 0.7668, 0.7898], ["Be", 0.2924, 0.2541, 0.8733], ["Er", 0.7218, 0.3529, 0.7936], ["Be", 0.6203, 0.4452, 0.5347], ["O", 0.3497, 0.319, 0.5665], ["Be", 0.6246, 0.2554, 0.5799], ["O", 0.5126, 0.308, 0.9514], ["Be", 0.2687, 0.0487, 0.5827], ["Be", 0.2069, 0.9064, 0.721], ["O", 0.0714, 0.7395, 0.6297], ["Be", 0.9294, 0.5175, 0.8404], ["Be", 0.0723, 0.1231, 0.5334], ["O", 0.1676, 0.3561, 0.5221], ["Be", 0.8071, 0.722, 0.8661], ["Be", 0.851, 0.5225, 0.5636], ["Be", 0.4621, 0.0882, 0.8549], ["O", 0.9464, 0.4161, 0.5563], ["O", 0.2636, 0.0578, 0.6315], ["Be", 0.3761, 0.516, 0.6388], ["O", 0.1112, 0.9309, 0.6839], ["O", 0.8853, 0.3576, 0.9828], ["O", 0.594, 0.7414, 0.6306], ["Be", 0.9208, 0.8673, 0.5094], ["O", 0.4628, 0.7576, 0.8289], ["Be", 0.9552, 0.4039, 0.6697], ["Be", 0.6904, 0.7553, 0.669], ["O", 0.2828, 0.4102, 0.8102], ["O", 0.071, 0.7551, 0.7979], ["O", 0.3124, 0.5522, 0.5293], ["O", 0.634, 0.1257, 0.4643], ["O", 0.9522, 0.1147, 0.5568], ["Be", 0.2244, 0.6165, 0.8906], ["O", 0.8827, 0.4123, 0.4695], ["O", 0.7197, 0.1375, 0.91], ["Be", 0.579, 0.7716, 0.5832], ["O", 0.9921, 0.8699, 0.9058], ["Be", 0.0499, 0.8703, 0.6447], ["Be", 0.4145, 0.7513, 0.8794], ["Be", 0.147, 0.4901, 0.6191], ["O", 0.1125, 0.1508, 0.4822], ["Be", 0.5164, 0.6347, 0.636], ["O", 0.33, 0.1238, 0.865], ["O", 0.5532, 0.8135, 0.8975], ["O", 0.8253, 0.2227, 0.7484], ["O", 0.3767, 0.873, 0.4754], ["Be", 0.5712, 0.214, 0.6613], ["Be", 0.1634, 0.9878, 0.7997], ["Be", 0.83, 0.8868, 0.719], ["O", 0.9493, 0.4217, 0.8765], ["O", 0.5181, 0.6448, 0.9621], ["O", 0.2537, 0.8902, 0.8119], ["Be", 0.0427, 0.4964, 0.735], ["O", 0.334, 0.9494, 0.5608], ["O", 0.2946, 0.815, 0.6315], ["O", 0.2846, 0.2423, 0.9312], ["Be", 0.7042, 0.1435, 0.8614], ["O", 0.0899, 0.0549, 0.8349], ["O", 0.616, 0.1165, 0.7547], ["Be", 0.6203, 0.0746, 0.9357], ["Be", 0.067, 0.4677, 0.5378], ["O", 0.7509, 0.2199, 0.5895], ["O", 0.1327, 0.3403, 0.6061], ["O", 0.2813, 0.6437, 0.797], ["Er", 0.8299, 0.3062, 0.9063], ["O", 0.0177, 0.9519, 0.498], ["Be", 0.0851, 0.439, 0.8706], ["O", 0.5719, 0.3164, 0.5376], ["Er", 0.3097, 0.5991, 0.7202], ["O", 0.3567, 0.4678, 0.9567], ["Be", 0.4156, 0.5844, 0.9381], ["Be", 0.3861, 0.8948, 0.8298], ["Be", 0.6693, 0.8329, 0.9216], ["Be", 0.8789, 0.8556, 0.9306], ["Be", 0.8151, 0.1552, 0.5498], ["O", 0.9177, 0.2975, 0.6392], ["O", 0.1985, 0.7454, 0.5113], ["Be", 0.4167, 0.6627, 0.7972], ["O", 0.883, 0.6404, 0.5835], ["O", 0.3637, 0.3302, 0.4883], ["Er", 0.8904, 0.0826, 0.7939], ["O", 0.7107, 0.4546, 0.9493], ["Be", 0.3975, 0.4004, 0.8318], ["O", 0.4812, 0.6049, 0.7603], ["O", 0.8081, 0.2139, 0.8397], ["O", 0.5189, 0.9904, 0.5094], ["O", 0.4071, 0.8663, 0.9711], ["Be", 0.5859, 0.7783, 0.8497], ["Be", 0.9916, 0.3753, 0.6041], ["O", 0.1951, 0.7684, 0.7354], ["O", 0.3568, 0.8765, 0.8829], ["Be", 0.5054, 0.4536, 0.7635], ["O", 0.5367, 0.546, 0.5171], ["O", 0.9149, 0.9881, 0.7326], ["Be", 0.0393, 0.0184, 0.7164], ["O", 0.7213, 0.9898, 0.8179], ["O", 0.1179, 0.5631, 0.5731], ["Be", 0.4293, 0.6019, 0.5514], ["Be", 0.7409, 0.8597, 0.803], ["Be", 0.544, 0.3082, 0.8557], ["Be", 0.7918, 0.2352, 0.6366], ["O", 0.4834, 0.0505, 0.9157], ["O", 0.0076, 0.4964, 0.6365], ["O", 0.1489, 0.0175, 0.7534], ["O", 0.0508, 0.1669, 0.7068], ["O", 0.9289, 0.6641, 0.8602], ["Be", 0.3528, 0.8363, 0.5877], ["O", 0.7952, 0.8191, 0.7619], ["O", 0.4706, 0.2156, 0.6937], ["O", 0.0834, 0.5295, 0.828], ["Be", 0.5729, 0.5749, 0.7154], ["O", 0.3335, 0.9505, 0.7053], ["Be", 0.2866, 0.9427, 0.6579], ["O", 0.7076, 0.7504, 0.8328], ["Be", 0.3837, 0.3438, 0.9307], ["O", 0.0411, 0.2221, 0.784], ["O", 0.6278, 0.1184, 0.9875], ["O", 0.8874, 0.8753, 0.5584], ["O", 0.1816, 0.1442, 0.5628], ["O", 0.2428, 0.5766, 0.6454], ["Be", 0.2976, 0.4192, 0.527], ["O", 0.1518, 0.5085, 0.9084], ["O", 0.5321, 0.2445, 0.6148], ["Be", 0.6048, 0.0588, 0.8011], ["Be", 0.6338, 0.0611, 0.5079], ["Be", 0.0091, 0.6281, 0.6079], ["Er", 0.1652, 0.9225, 0.8828], ["O", 0.359, 0.637, 0.8977], ["O", 0.3659, 0.3804, 0.6491], ["Be", 0.0096, 0.7308, 0.8988], ["Be", 0.8211, 0.7555, 0.5745], ["O", 0.7837, 0.7776, 0.9102], ["O", 0.4534, 0.7724, 0.5583], ["O", 0.0717, 0.5529, 0.4966], ["Be", 0.3436, 0.1077, 0.9166], ["O", 0.7333, 0.0393, 0.5381], ["O", 0.1562, 0.591, 0.9891], ["Be", 0.4066, 0.3343, 0.6933], ["Be", 0.9484, 0.9884, 0.5774], ["O", 0.8789, 0.8666, 0.9817], ["Be", 0.1882, 0.6182, 0.5306], ["Be", 0.1399, 0.1675, 0.7489], ["O", 0.141, 0.7202, 0.8779], ["Be", 0.9629, 0.2615, 0.7362], ["O", 0.9677, 0.393, 0.7177]]}, "structure_after_r2scan": {"lattice_angstrom": [[11.361, 0.0, 0.0], [0.0, 11.361, 0.0], [0.0, 0.0, 31.045]], "sites_fractional": [["Ge", 0.0226, 0.0296, 0.449], ["Ge", 0.1939, 0.2758, 0.4737], ["Ge", 0.9828, 0.5083, 0.4524], ["Ge", 0.2562, 0.7783, 0.464], ["Ge", 0.4698, 0.9971, 0.4556], ["Ge", 0.7363, 0.2352, 0.4572], ["Ge", 0.5501, 0.5647, 0.4616], ["Ge", 0.7222, 0.7136, 0.4578], ["Ge", 0.1221, 0.3829, 0.4095], ["Ge", 0.3585, 0.1436, 0.4133], ["Ge", 0.1398, 0.8868, 0.4096], ["Ge", 0.3771, 0.6369, 0.4193], ["Ge", 0.6266, 0.389, 0.4184], ["Ge", 0.8732, 0.1355, 0.4094], ["Ge", 0.6239, 0.8779, 0.4148], ["Ge", 0.87, 0.639, 0.4058], ["Ge", 0.0016, 0.2532, 0.3649], ["Ge", 0.2599, 0.009, 0.3641], ["Ge", 0.0068, 0.7607, 0.3661], ["Ge", 0.2602, 0.5064, 0.3692], ["Ge", 0.5006, 0.2588, 0.3702], ["Ge", 0.75, 0.9998, 0.3675], ["Ge", 0.4991, 0.7527, 0.3677], ["Ge", 0.7498, 0.4987, 0.3659], ["Ge", 0.125, 0.125, 0.3202], ["Ge", 0.375, 0.375, 0.3202], ["Ge", 0.125, 0.625, 0.3202], ["Ge", 0.375, 0.875, 0.3202], ["Ge", 0.625, 0.125, 0.3202], ["Ge", 0.875, 0.375, 0.3202], ["Ge", 0.625, 0.625, 0.3202], ["Ge", 0.875, 0.875, 0.3202], ["Ge", 0.0, 0.0, 0.2745], ["Ge", 0.25, 0.25, 0.2745], ["Ge", 0.0, 0.5, 0.2745], ["Ge", 0.25, 0.75, 0.2745], ["Ge", 0.5, 0.0, 0.2745], ["Ge", 0.75, 0.25, 0.2745], ["Ge", 0.5, 0.5, 0.2745], ["Ge", 0.75, 0.75, 0.2745], ["Ge", 0.125, 0.375, 0.2287], ["Ge", 0.375, 0.125, 0.2287], ["Ge", 0.125, 0.875, 0.2287], ["Ge", 0.375, 0.625, 0.2287], ["Ge", 0.625, 0.375, 0.2287], ["Ge", 0.875, 0.125, 0.2287], ["Ge", 0.625, 0.875, 0.2287], ["Ge", 0.875, 0.625, 0.2287], ["Ge", 0.0, 0.25, 0.183], ["Ge", 0.25, 0.0, 0.183], ["Ge", 0.0, 0.75, 0.183], ["Ge", 0.25, 0.5, 0.183], ["Ge", 0.5, 0.25, 0.183], ["Ge", 0.75, 0.0, 0.183], ["Ge", 0.5, 0.75, 0.183], ["Ge", 0.75, 0.5, 0.183], ["Ge", 0.125, 0.125, 0.1372], ["Ge", 0.375, 0.375, 0.1372], ["Ge", 0.125, 0.625, 0.1372], ["Ge", 0.375, 0.875, 0.1372], ["Ge", 0.625, 0.125, 0.1372], ["Ge", 0.875, 0.375, 0.1372], ["Ge", 0.625, 0.625, 0.1372], ["Ge", 0.875, 0.875, 0.1372], ["Ge", 0.0037, 0.9977, 0.0885], ["Ge", 0.2527, 0.2426, 0.0906], ["Ge", 0.0035, 0.497, 0.0895], ["Ge", 0.2434, 0.7528, 0.0923], ["Ge", 0.4978, 0.9996, 0.0908], ["Ge", 0.7549, 0.244, 0.0923], ["Ge", 0.5011, 0.5014, 0.0937], ["Ge", 0.7494, 0.7446, 0.0916], ["Ge", 0.1301, 0.364, 0.0445], ["Ge", 0.3739, 0.1205, 0.0415], ["Ge", 0.1248, 0.8684, 0.0399], ["Ge", 0.3709, 0.6249, 0.052], ["Ge", 0.6258, 0.3726, 0.0517], ["Ge", 0.8737, 0.1187, 0.0427], ["Ge", 0.617, 0.8637, 0.0476], ["Ge", 0.8691, 0.6178, 0.0441], ["Ge", 0.9856, 0.2607, 0.9986], ["Ge", 0.2747, 0.9724, 0.9941], ["Ge", 0.9687, 0.7612, 0.9992], ["Ge", 0.2537, 0.503, 0.0052], ["Ge", 0.5221, 0.2418, 0.0039], ["Ge", 0.7324, 0.9924, 0.0031], ["Ge", 0.4731, 0.7529, 0.0024], ["Ge", 0.7611, 0.4645, 0.002], ["Be", 0.4396, 0.9285, 0.9185], ["O", 0.228, 0.0263, 0.9437], ["O", 0.1339, 0.2804, 0.8704], ["O", 0.6249, 0.379, 0.8832], ["O", 0.434, 0.5794, 0.5994], ["Be", 0.0449, 0.7378, 0.7503], ["Be", 0.7323, 0.9264, 0.5561], ["O", 0.9876, 0.9931, 0.6181], ["O", 0.247, 0.2344, 0.7548], ["O", 0.6085, 0.472, 0.7423], ["Be", 0.0809, 0.2069, 0.8316], ["O", 0.4447, 0.5971, 0.6783], ["O", 0.734, 0.4718, 0.537], ["O", 0.4975, 0.4047, 0.812], ["O", 0.8186, 0.7375, 0.5021], ["Be", 0.186, 0.2953, 0.5722], ["O", 0.7883, 0.2521, 0.5102], ["O", 0.6671, 0.9579, 0.9524], ["Be", 0.8343, 0.3824, 0.5184], ["O", 0.6696, 0.8107, 0.5597], ["O", 0.9828, 0.6876, 0.9479], ["Be", 0.0777, 0.5884, 0.9487], ["O", 0.5489, 0.1853, 0.8417], ["Be", 0.0363, 0.6886, 0.8361], ["Be", 0.178, 0.7264, 0.6368], ["O", 0.7626, 0.8632, 0.6801], ["Er", 0.7792, 0.6571, 0.7554], ["O", 0.4461, 0.0155, 0.8094], ["Be", 0.399, 0.3254, 0.6135], ["Be", 0.258, 0.3741, 0.7627], ["O", 0.1505, 0.4981, 0.7486], ["O", 0.6557, 0.6709, 0.705], ["O", 0.0202, 0.2304, 0.9448], ["Be", 0.6977, 0.1868, 0.7247], ["Be", 0.177, 0.5325, 0.7994], ["O", 0.8054, 0.5216, 0.806], ["O", 0.3869, 0.3541, 0.8786], ["Er", 0.3904, 0.1089, 0.7399], ["O", 0.3682, 0.4248, 0.7359], ["Be", 0.4005, 0.922, 0.5318], ["Be", 0.4223, 0.2926, 0.5314], ["Er", 0.0686, 0.1555, 0.6404], ["O", 0.6876, 0.216, 0.6754], ["O", 0.9624, 0.6412, 0.7345], ["Be", 0.5936, 0.3963, 0.9301], ["Be", 0.1333, 0.2563, 0.9204], ["Be", 0.1876, 0.7823, 0.79], ["Be", 0.2756, 0.2612, 0.8768], ["Er", 0.6994, 0.3736, 0.7928], ["Be", 0.6077, 0.4371, 0.5333], ["O", 0.332, 0.3253, 0.5684], ["Be", 0.6088, 0.2593, 0.5817], ["O", 0.4963, 0.3197, 0.9542], ["Be", 0.2399, 0.0655, 0.5849], ["Be", 0.1802, 0.9224, 0.7215], ["O", 0.043, 0.7524, 0.6326], ["Be", 0.9015, 0.5367, 0.8416], ["Be", 0.0525, 0.1405, 0.5351], ["O", 0.1478, 0.3591, 0.5234], ["Be", 0.7881, 0.7398, 0.8688], ["Be", 0.8326, 0.5264, 0.5636], ["Be", 0.4338, 0.1108, 0.8457], ["O", 0.9314, 0.4236, 0.5573], ["O", 0.2419, 0.0751, 0.6338], ["Be", 0.3549, 0.5339, 0.6405], ["O", 0.08, 0.948, 0.6858], ["O", 0.8734, 0.364, 0.9841], ["O", 0.5761, 0.7565, 0.6329], ["Be", 0.8984, 0.8479, 0.5101], ["O", 0.4435, 0.7739, 0.8308], ["Be", 0.9367, 0.4174, 0.6706], ["Be", 0.6685, 0.772, 0.6714], ["O", 0.2607, 0.426, 0.8111], ["O", 0.0485, 0.7742, 0.7981], ["O", 0.2989, 0.5456, 0.5269], ["O", 0.6297, 0.1211, 0.4642], ["O", 0.931, 0.1141, 0.5519], ["Be", 0.2026, 0.6338, 0.8905], ["O", 0.8767, 0.4115, 0.4702], ["O", 0.6973, 0.1486, 0.9087], ["Be", 0.5585, 0.7963, 0.5862], ["O", 0.9749, 0.8882, 0.9075], ["Be", 0.0237, 0.8857, 0.6458], ["Be", 0.3894, 0.7674, 0.8798], ["Be", 0.1276, 0.5084, 0.6198], ["O", 0.0983, 0.143, 0.485], ["Be", 0.4964, 0.6512, 0.6368], ["O", 0.3163, 0.1313, 0.8686], ["O", 0.5377, 0.8338, 0.9], ["O", 0.8058, 0.244, 0.7507], ["O", 0.3708, 0.8807, 0.4782], ["Be", 0.5553, 0.2295, 0.6633], ["Be", 0.1381, 0.9973, 0.801], ["Be", 0.8038, 0.9113, 0.7225], ["O", 0.9248, 0.4391, 0.8771], ["O", 0.5006, 0.6532, 0.9612], ["O", 0.2324, 0.9038, 0.8136], ["Be", 0.0197, 0.5164, 0.7356], ["O", 0.2944, 0.9686, 0.5594], ["O", 0.2655, 0.834, 0.6321], ["O", 0.2691, 0.2512, 0.934], ["Be", 0.6834, 0.1465, 0.8594], ["O", 0.0683, 0.0649, 0.8369], ["O", 0.5977, 0.1311, 0.7541], ["Be", 0.606, 0.0869, 0.9385], ["Be", 0.0511, 0.4792, 0.5394], ["O", 0.7373, 0.2321, 0.591], ["O", 0.1151, 0.3542, 0.6095], ["O", 0.2601, 0.661, 0.7982], ["Er", 0.8041, 0.3168, 0.904], ["O", 0.9706, 0.9258, 0.4837], ["Be", 0.0575, 0.4674, 0.8722], ["O", 0.5547, 0.3104, 0.5379], ["Er", 0.2887, 0.6134, 0.7218], ["O", 0.3375, 0.4791, 0.9565], ["Be", 0.3955, 0.596, 0.9377], ["Be", 0.3652, 0.9105, 0.8298], ["Be", 0.6546, 0.849, 0.9239], ["Be", 0.8635, 0.8712, 0.9331], ["Be", 0.7958, 0.1623, 0.5508], ["O", 0.903, 0.308, 0.6408], ["O", 0.1941, 0.7483, 0.5129], ["Be", 0.3954, 0.6793, 0.7984], ["O", 0.8561, 0.6459, 0.5837], ["O", 0.343, 0.3146, 0.4902], ["Er", 0.8715, 0.1061, 0.7957], ["O", 0.6986, 0.459, 0.9508], ["Be", 0.3746, 0.414, 0.8333], ["O", 0.4584, 0.6198, 0.7617], ["O", 0.7832, 0.233, 0.8396], ["O", 0.4904, 0.0224, 0.5123], ["O", 0.3862, 0.8675, 0.9747], ["Be", 0.5658, 0.7939, 0.8528], ["Be", 0.9753, 0.387, 0.6056], ["O", 0.1738, 0.7825, 0.7354], ["O", 0.3401, 0.8948, 0.8843], ["Be", 0.4823, 0.4688, 0.7647], ["O", 0.521, 0.5368, 0.5178], ["O", 0.887, 0.0143, 0.7349], ["Be", 0.0134, 0.0356, 0.7186], ["O", 0.6985, 0.0161, 0.8222], ["O", 0.1096, 0.5691, 0.5727], ["Be", 0.4141, 0.5757, 0.5509], ["Be", 0.7194, 0.8842, 0.807], ["Be", 0.5236, 0.323, 0.8564], ["Be", 0.7762, 0.2481, 0.6381], ["O", 0.4638, 0.0616, 0.9289], ["O", 0.985, 0.5118, 0.6372], ["O", 0.1234, 0.0306, 0.7551], ["O", 0.0313, 0.184, 0.7087], ["O", 0.909, 0.6822, 0.8617], ["Be", 0.3256, 0.8604, 0.5887], ["O", 0.7725, 0.8442, 0.7657], ["O", 0.4524, 0.2326, 0.695], ["O", 0.0617, 0.5491, 0.8291], ["Be", 0.5515, 0.5911, 0.7171], ["O", 0.3079, 0.9667, 0.7063], ["Be", 0.266, 0.9584, 0.6586], ["O", 0.6888, 0.7734, 0.8361], ["Be", 0.3671, 0.353, 0.9325], ["O", 0.0231, 0.2358, 0.7867], ["O", 0.6303, 0.1369, 0.9899], ["O", 0.867, 0.8836, 0.5569], ["O", 0.1534, 0.161, 0.5669], ["O", 0.2208, 0.5934, 0.6479], ["Be", 0.2804, 0.414, 0.5276], ["O", 0.1304, 0.5271, 0.9095], ["O", 0.5167, 0.2591, 0.6168], ["Be", 0.5839, 0.0781, 0.7998], ["Be", 0.6143, 0.0756, 0.5109], ["Be", 0.9698, 0.6446, 0.6144], ["Er", 0.1478, 0.9391, 0.8842], ["O", 0.3368, 0.6529, 0.8985], ["O", 0.3504, 0.3978, 0.6499], ["Be", 0.9924, 0.7497, 0.9002], ["Be", 0.7944, 0.7489, 0.5595], ["O", 0.7682, 0.7898, 0.9139], ["O", 0.4386, 0.8188, 0.5645], ["O", 0.0602, 0.5588, 0.4969], ["Be", 0.3328, 0.1156, 0.9208], ["O", 0.7069, 0.0509, 0.5436], ["O", 0.1396, 0.5995, 0.9917], ["Be", 0.3886, 0.3518, 0.6943], ["Be", 0.9318, 0.9934, 0.5755], ["O", 0.8677, 0.88, 0.9845], ["Be", 0.1793, 0.6202, 0.5311], ["Be", 0.1202, 0.1806, 0.7509], ["O", 0.122, 0.7395, 0.8784], ["Be", 0.9436, 0.2794, 0.7369], ["O", 0.9483, 0.4101, 0.7187]]}, "definitions": "The barrier for holes is the channel's valence edge less the insulator's, and that for electrons is the insulator's conduction edge less the channel's. By our own rule, the glass's valence edge passes over one filled level for every 20 anions, which in oxides usually puts it 0.2 to 0.7 eV under the highest, and with nitrogen can put it further. Its conduction edge passes over up to as many empty levels that are spread over fewer than ten atoms.", "run_times": ["r²SCAN and HSE06 on the channel's crystal in our DFT code (8 atoms): 44 s on 16 vCPUs (Intel Xeon).", "melt, quench and vibrations of the glass with PET-MAD, 6 runs (133 atoms): 4,150 to 4,262 s each on 4 vCPUs (AMD EPYC).", "r²SCAN relaxation of the glass in our DFT code, 6 runs (133 atoms): 213 to 544 s each on 16 vCPUs (AMD EPYC, Intel Xeon).", "levels of the glass in our DFT code, once with HSE06 and twice with dielectric-dependent PBE0, 6 runs (133 atoms): 151 to 273 s each on 16 vCPUs (AMD EPYC, Intel Xeon).", "melt and quench of the insulator on the channel with PET-MAD, 10 runs (278 atoms): 735 to 3,117 s each on 16 vCPUs (AMD EPYC, Intel Xeon).", "r²SCAN relaxation of the stack in our DFT code, 10 runs (278 atoms): 236 to 1,411 s each on 16 vCPUs (AMD EPYC, Intel Xeon)."]}